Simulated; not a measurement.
{"material": "amorphous SiO₂/largely crystalline HfO₂ with an oxide layer of 75% Zr and 25% Ta", "family": "dipole layers between amorphous silica and largely crystalline hafnia", "design": {"dopant": "Zr", "codopant": "Ta", "share": 25}, "added_cations_1e14_per_cm2": {"Ta": 1.81, "Zr": 5.44}, "method": "Learned potentials made this structure. NEP89 quenched the two films, and PET-MAD relaxed them, and then, with every mass set to 25 u, melted the middle of the stack at 5000 K, held it at 3200 K for 4.5 ps, cooled it to 1400 K in 9 ps and then to 100 K, and relaxed it. r²SCAN at 500 eV (PAW, Γ point, dipole correction) then relaxed it for up to 12 steps, towards 0.12 eV/Å. Atoms tagged 0 stayed where the potentials put them, and those tagged 2 moved as one body. The undoped stacks' and crystalline oxides' values were calculated beforehand in the DFT code, with the same PAW files. A threshold shift is the vacuum step of a blank, which is the same stack with a layer of HfO₂, less this stack's.", "check_against_measurements": "This method missed its check: for six elements, differences between mean shifts were 0.32 V off, where 0.25 was allowed and predicting no change gives 0.44. That supports a large change's direction, and not its size. The other quantities are unchecked. No measured shift was compared for Zr.", "limits": "There is no silicon channel, gate metal or fixed charge, and the layer was put at the interface by hand. The potentials have no explicit long-range electrostatics. PET-MAD's energies favour large dipoles more than r²SCAN's do, so it probably exaggerates differences between layers. The slab's free faces can set its gap. The melt's height is fixed by an assumed volume for each oxide, which the added thickness mostly repeats.", "note": "This is one small glass. Its step scatters from glass to glass by 0.6 to 1.2 V, depending on the layer, so only the mean of many is a prediction. A state's shares are as the DFT code divides it among the atoms, and another division would give other shares.", "zero_of_the_shifts": "The blank only adds HfO₂ to HfO₂, which should shift nothing, yet its vacuum step lies 0.26 ± 0.05 V from that of the stack with no layer, for an unknown cause. So the zero of these shifts is unsure by about that much, and those from the blank were mostly more negative than the measured ones. This layer's mean shift is negative from the blank and positive from the stack with no layer, so the calculation doesn't show which way it moves a threshold.", "threshold_shift_of_all_cells_V": {"mean": -0.126, "standard_error": 0.059, "cells": 127, "mean_from_the_stack_with_no_layer": 0.139}, "r2SCAN": {"vacuum_step_hafnia_less_silica_eV": -1.605, "slab_gap_eV": 4.284, "highest_filled_state_shares": {"Si": 0.0, "O": 0.95, "Hf": 0.05, "Zr": 0.0, "Ta": 0.0}, "lowest_empty_state_shares": {"Si": 0.0, "O": 0.39, "Hf": 0.18, "Zr": 0.21, "Ta": 0.23}, "threshold_shift_V": 0.004, "largest_force_left_eV_per_angstrom": 0.926, "dopants": {"Ta": {"effective_coordination_number": 4.23, "oxygen_bond_angstrom": 1.891, "share_of_its_oxygens_on_Si": 0.0, "share_of_its_oxygens_on_Hf": 0.44}, "Zr": {"effective_coordination_number": 4.89, "oxygen_bond_angstrom": 2.052, "share_of_its_oxygens_on_Si": 0.3, "share_of_its_oxygens_on_Hf": 0.56}}, "Si_O_Si_bridges": 44, "oxygens_on_one_Si": 8, "O_O_bonds": 0}, "structure_from_the_learned_potentials": {"cell_angstrom": [10.5, 10.5, 29.0], "elements": "Si Si Si Si O Si O O O O O O O O Si O Si O O O O Si Si O Si O Si Si O Si O Si O O Si O O Si Si O Si O O O Si O Si O O O O O O O O Si O O O Si O O O O O O Si O O O Si O O O O Hf Hf Hf O O Hf O Hf O Hf O O Hf O O Hf Hf O O Hf Hf O O Hf Hf O O O O Hf O O Hf O Hf O O Hf O O O O O O O Hf O O O O Hf Hf O O O O O Hf Hf O O O O O O O O Hf Hf Zr O O O O O Ta O O O O Zr O O O O O O O Zr Zr Zr Zr O Ta", "tags": "1011010101001010100110011001000000101001000111001101111100101101010111101222222221111221111221211111112211122121212122121112112122111222121222221111111111111111111111111", "positions_angstrom": [[5.533, 9.175, 11.604], [0.029, 0.477, 6.096], [8.248, 3.453, 11.334], [1.52, 0.933, 9.845], [0.359, 4.674, 5.457], [0.471, 2.835, 11.976], [9.82, 3.483, 7.479], [7.824, 1.878, 11.619], [0.684, 6.24, 7.666], [6.803, 10.164, 11.842], [0.181, 1.954, 5.444], [3.672, 9.9, 7.748], [0.13, 7.404, 9.862], [10.15, 7.222, 5.468], [4.61, 3.91, 9.396], [7.643, 7.976, 5.546], [10.363, 6.04, 9.02], [6.54, 6.491, 7.344], [8.519, 3.264, 5.176], [4.889, 9.871, 10.243], [0.577, 5.756, 16.549], [5.299, 6.483, 8.356], [2.772, 0.63, 7.146], [6.681, 2.415, 14.153], [8.13, 0.285, 11.174], [7.267, 3.893, 7.398], [9.726, 9.904, 8.617], [1.947, 4.877, 10.794], [4.418, 3.445, 7.847], [9.18, 8.419, 5.972], [9.658, 9.838, 5.296], [4.358, 3.107, 6.277], [4.987, 6.878, 5.265], [2.139, 1.494, 8.375], [9.992, 8.902, 12.628], [1.559, 10.446, 6.304], [6.117, 7.675, 11.795], [0.732, 6.16, 6.036], [6.57, 6.749, 5.755], [5.136, 7.958, 8.883], [3.713, 6.039, 5.928], [9.44, 8.628, 7.591], [3.912, 6.239, 7.532], [5.309, 2.917, 10.437], [4.022, 9.085, 9.133], [2.198, 6.4, 11.243], [8.556, 4.02, 8.353], [9.779, 0.637, 7.54], [4.27, 9.454, 12.612], [1.725, 3.924, 12.154], [2.232, 6.563, 5.535], [0.617, 2.109, 10.514], [5.456, 5.313, 9.44], [9.436, 10.267, 11.94], [8.279, 3.325, 9.734], [3.228, 0.227, 12.555], [7.074, 5.351, 5.105], [8.817, 5.601, 8.676], [0.284, 1.842, 13.176], [9.993, 3.36, 5.867], [0.594, 4.87, 9.889], [7.24, 4.514, 12.07], [3.708, 4.437, 5.58], [0.607, 10.108, 9.455], [3.584, 1.677, 6.188], [4.131, 1.548, 12.825], [7.146, 3.866, 5.773], [3.117, 4.226, 9.943], [2.662, 8.452, 9.771], [8.456, 10.309, 9.621], [1.507, 7.779, 10.688], [5.812, 2.971, 5.543], [2.401, 8.785, 18.359], [0.678, 6.617, 23.842], [7.681, 6.617, 23.835], [4.181, 10.498, 22.364], [5.93, 2.662, 23.465], [7.68, 10.5, 22.366], [5.93, 4.133, 22.072], [9.432, 6.662, 21.879], [9.429, 2.662, 23.472], [5.968, 5.388, 18.21], [3.044, 4.206, 14.526], [9.735, 3.252, 18.595], [0.517, 9.66, 18.326], [5.932, 6.661, 21.879], [9.431, 4.133, 22.081], [4.1, 4.487, 18.319], [5.907, 8.251, 18.056], [3.81, 0.594, 17.222], [7.695, 9.398, 18.509], [7.681, 5.248, 22.362], [7.676, 3.81, 23.892], [7.696, 5.477, 20.221], [0.681, 5.25, 22.368], [7.714, 4.189, 18.472], [2.608, 6.093, 18.117], [9.481, 8.289, 18.266], [9.465, 7.098, 16.301], [0.606, 4.679, 18.232], [7.575, 2.743, 19.836], [9.048, 5.78, 18.034], [2.427, 1.413, 21.882], [2.429, 9.386, 22.081], [9.338, 1.525, 19.727], [0.613, 5.542, 20.044], [4.376, 0.183, 20.168], [0.678, 0.0, 22.368], [5.932, 1.41, 21.882], [5.91, 6.808, 19.754], [2.426, 6.664, 21.884], [10.184, 9.306, 14.173], [4.18, 5.249, 22.363], [1.912, 2.584, 15.105], [4.182, 6.615, 23.838], [4.105, 8.32, 16.31], [9.429, 9.384, 22.076], [4.181, 3.808, 23.89], [4.148, 5.498, 20.176], [5.931, 9.382, 22.075], [5.934, 1.466, 19.792], [0.637, 8.099, 20.026], [7.246, 2.91, 16.965], [0.68, 1.368, 23.843], [8.934, 7.689, 12.378], [9.392, 6.95, 19.835], [2.43, 2.662, 23.468], [8.593, 6.364, 14.725], [7.679, 9.059, 23.892], [0.677, 9.06, 23.893], [7.796, 8.416, 16.514], [3.863, 3.836, 16.342], [2.438, 7.197, 19.87], [2.429, 7.912, 23.469], [4.181, 9.057, 23.892], [0.68, 3.81, 23.895], [4.536, 4.273, 13.292], [7.68, 1.367, 23.842], [4.26, 8.029, 19.983], [4.179, 1.366, 23.837], [2.43, 4.135, 22.079], [9.43, 1.413, 21.885], [5.931, 7.911, 23.465], [9.429, 7.911, 23.465], [5.542, 2.835, 12.446], [6.226, 0.285, 18.17], [0.958, 8.588, 11.966], [9.683, 3.81, 11.935], [2.521, 0.484, 11.055], [2.65, 6.082, 14.846], [7.254, 1.554, 15.629], [6.18, 7.432, 14.453], [7.742, 0.202, 20.256], [1.051, 0.599, 16.824], [9.166, 0.31, 18.13], [0.51, 0.598, 14.695], [7.612, 8.006, 19.992], [0.503, 0.363, 19.994], [6.246, 10.362, 15.426], [4.84, 2.879, 19.03], [0.646, 8.342, 16.397], [8.989, 1.192, 15.312], [2.145, 3.408, 18.328], [4.304, 9.602, 18.452], [2.303, 7.251, 16.377], [7.431, 6.591, 12.988], [2.566, 1.994, 16.896], [2.198, 0.019, 13.772], [5.976, 8.555, 15.854]]}, "structure_after_r2SCAN": {"cell_angstrom": [10.5, 10.5, 29.0], "elements": "Si Si Si Si O Si O O O O O O O O Si O Si O O O O Si Si O Si O Si Si O Si O Si O O Si O O Si Si O Si O O O Si O Si O O O O O O O O Si O O O Si O O O O O O Si O O O Si O O O O Hf Hf Hf O O Hf O Hf O Hf O O Hf O O Hf Hf O O Hf Hf O O Hf Hf O O O O Hf O O Hf O Hf O O Hf O O O O O O O Hf O O O O Hf Hf O O O O O Hf Hf O O O O O O O O Hf Hf Zr O O O O O Ta O O O O Zr O O O O O O O Zr Zr Zr Zr O Ta", "tags": "1011010101001010100110011001000000101001000111001101111100101101010111101222222221111221111221211111112211122121212122121112112122111222121222221111111111111111111111111", "positions_angstrom": [[5.5, 9.161, 11.518], [0.029, 0.477, 6.096], [8.306, 3.348, 11.321], [1.526, 0.916, 9.841], [0.359, 4.674, 5.457], [0.516, 2.733, 12.056], [9.82, 3.483, 7.479], [7.848, 1.789, 11.581], [0.684, 6.24, 7.666], [6.8, 10.09, 11.818], [0.181, 1.954, 5.444], [3.672, 9.9, 7.748], [0.17, 7.38, 9.816], [10.15, 7.222, 5.468], [4.622, 3.881, 9.38], [7.643, 7.976, 5.546], [10.364, 6.015, 9.006], [6.54, 6.491, 7.344], [8.519, 3.264, 5.176], [4.879, 9.915, 10.189], [0.6, 6.241, 16.062], [5.299, 6.483, 8.356], [2.772, 0.63, 7.146], [6.572, 2.406, 14.049], [8.126, 0.21, 11.158], [7.267, 3.893, 7.398], [9.726, 9.904, 8.617], [1.938, 4.813, 10.743], [4.418, 3.445, 7.847], [9.18, 8.419, 5.972], [9.658, 9.838, 5.296], [4.358, 3.107, 6.277], [4.987, 6.878, 5.265], [2.139, 1.494, 8.375], [9.837, 8.652, 12.371], [1.559, 10.446, 6.304], [6.009, 7.63, 11.562], [0.732, 6.16, 6.036], [6.57, 6.749, 5.755], [5.152, 7.97, 8.857], [3.713, 6.039, 5.928], [9.44, 8.628, 7.591], [3.912, 6.239, 7.532], [5.353, 2.82, 10.324], [4.027, 9.079, 9.107], [2.234, 6.333, 11.181], [8.556, 4.02, 8.353], [9.779, 0.637, 7.54], [4.276, 9.442, 12.567], [1.721, 3.924, 12.151], [2.232, 6.563, 5.535], [0.663, 2.097, 10.548], [5.433, 5.307, 9.445], [9.424, 10.168, 11.948], [8.386, 3.274, 9.726], [3.197, 0.186, 12.542], [7.074, 5.351, 5.105], [8.817, 5.601, 8.676], [0.385, 1.65, 13.192], [9.993, 3.36, 5.867], [0.568, 4.825, 9.876], [7.241, 4.396, 11.952], [3.708, 4.437, 5.58], [0.602, 10.103, 9.454], [3.584, 1.677, 6.188], [4.014, 1.557, 12.808], [7.146, 3.866, 5.773], [3.123, 4.133, 9.949], [2.683, 8.43, 9.764], [8.452, 10.256, 9.614], [1.541, 7.715, 10.649], [5.812, 2.971, 5.543], [2.433, 9.054, 17.945], [0.72, 6.86, 23.325], [7.724, 6.86, 23.318], [4.223, 10.741, 21.847], [5.972, 2.906, 22.948], [7.723, 10.743, 21.849], [5.973, 4.376, 21.555], [9.475, 6.905, 21.362], [9.472, 2.905, 22.954], [6.025, 5.707, 17.703], [3.067, 4.561, 14.093], [9.844, 3.532, 18.16], [0.562, 9.917, 17.965], [5.974, 6.904, 21.362], [9.473, 4.377, 21.564], [4.162, 4.773, 17.796], [5.957, 8.601, 17.61], [3.876, 0.894, 16.755], [7.791, 9.65, 18.003], [7.723, 5.491, 21.845], [7.719, 4.053, 23.375], [7.731, 5.744, 19.733], [0.723, 5.493, 21.85], [7.785, 4.474, 17.985], [2.63, 6.37, 17.595], [9.541, 8.535, 17.755], [9.494, 7.49, 15.633], [0.655, 4.995, 17.696], [7.651, 3.014, 19.363], [9.134, 5.996, 17.571], [2.469, 1.657, 21.365], [2.472, 9.629, 21.564], [9.394, 1.825, 19.249], [0.684, 5.795, 19.525], [4.508, 0.436, 19.605], [0.721, 0.243, 21.851], [5.974, 1.654, 21.365], [5.946, 7.09, 19.265], [2.469, 6.908, 21.367], [9.856, 8.822, 13.994], [4.223, 5.492, 21.846], [1.92, 3.084, 14.733], [4.224, 6.858, 23.321], [4.104, 8.55, 15.966], [9.472, 9.628, 21.559], [4.224, 4.051, 23.373], [4.176, 5.765, 19.666], [5.974, 9.626, 21.558], [6.02, 1.746, 19.251], [0.664, 8.346, 19.546], [7.458, 3.164, 16.525], [0.722, 1.611, 23.326], [8.793, 7.522, 11.907], [9.428, 7.178, 19.314], [2.472, 2.905, 22.951], [8.518, 6.382, 14.34], [7.721, 9.302, 23.375], [0.72, 9.303, 23.376], [7.811, 8.593, 16.064], [3.989, 4.143, 15.864], [2.491, 7.434, 19.376], [2.471, 8.156, 22.952], [4.223, 9.3, 23.375], [0.723, 4.053, 23.378], [4.592, 4.392, 12.867], [7.723, 1.611, 23.324], [4.302, 8.284, 19.49], [4.222, 1.609, 23.32], [2.473, 4.378, 21.562], [9.472, 1.656, 21.368], [5.973, 8.154, 22.948], [9.472, 8.155, 22.948], [5.506, 2.767, 12.338], [6.498, 0.731, 17.457], [0.902, 8.455, 11.934], [9.695, 3.666, 12.044], [2.504, 0.405, 11.042], [2.688, 6.445, 14.373], [7.209, 1.546, 15.52], [6.098, 7.373, 14.152], [7.75, 0.452, 19.728], [1.086, 0.903, 16.452], [9.278, 0.56, 17.713], [0.35, 0.184, 14.574], [7.669, 8.264, 19.483], [0.556, 0.639, 19.589], [6.134, 10.384, 14.937], [4.947, 3.18, 18.515], [0.74, 8.909, 15.912], [8.862, 0.929, 15.058], [2.199, 3.71, 17.804], [4.285, 9.857, 17.913], [2.289, 7.6, 15.881], [7.284, 6.468, 12.706], [2.598, 2.313, 16.375], [2.159, -0.162, 13.744], [5.963, 8.634, 15.443]]}, "run_times": ["melt and quench of 2 cells with the learned potential PET-MAD, 64 runs (169 atoms): 3,575 to 5,745 s each on 4 vCPUs (AMD EPYC).", "r²SCAN relaxation, 128 runs (169 atoms): 101 to 1,097 s each on 16 vCPUs (AMD EPYC, Intel Xeon).", "HSE06 single point, 4 runs (169 atoms): 649 to 826 s each on 16 vCPUs (AMD EPYC, Intel Xeon)."]}